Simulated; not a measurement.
{"property": "binding of a point defect to a dislocation", "host": "InP", "host_structure": "zinc-blende", "dislocation": "perfect 60° dislocation", "burgers_vector": "1/2⟨110⟩, 4.18 Å long", "line": "⟨110⟩", "glide_plane": "{111}", "core": "P core", "form": "glide set, with a 5/7 ring and a single period (rings as seen along the line)", "defect": "interstitial Li", "series": ["Interstitials at the perfect 60° dislocation (P core) in InP, by defect", "Interstitial Li at the dislocations of InP, by dislocation"], "definition": "The defect's energy in the perfect crystal less that at its best place found at the core, each over the same cell without it, so that a positive value means attraction. The defect is defined by the atoms added and removed, and may take any shape. The main value has the Fermi level 63% of the way up each method's own gap, which is about as near to the middle as the clean cores stay neutral in HSE06, and on each side the charge that HSE06 makes stable there, among those found. The cores' own bands keep their filling.", "cell": "A periodic cell of 576 atoms, 16.7 Å long along the line, has two straight dislocations of opposite sign. Each lies 20 Å from the nearest other, and the cell was strained to cancel its mean stress, except along the line. They were begun undissociated, and the cell is too small for widely split partials. The two cores are chemically unlike, and can carry opposite charges, which shifts each one's electrostatic potential. One dislocation takes the defect.", "method": "Plane-wave PAW DFT in our DFT code, at 0 K, with no vibrations or spin–orbit coupling. Every run has a cutoff of 330 eV (the middle of its fade, and below the program's default for many elements) and Gaussian smearing of 0.01 eV. r²SCAN relaxed the structures, at its own lattice. The values in HSE06 and a dielectric-dependent r²SCAN hybrid (10.3% exact exchange, which is 1/ε∞ in r²SCAN) are single points on those. Each supercell's energy follows our DFT code's search for lower electronic states, magnetic ones included. The reference is a perfect supercell of 576 atoms with the same length along the line. Forces are under 0.02 eV/Å, at the k-point (¼, ¼, ¼). Charged cells have Kumagai and Oba's correction, with r²SCAN's static permittivity (a mean of 12.7), and the two cells are aligned by the potential at the atoms farthest from the cores. A charge counts only where our own test finds its carriers bound to the defect, and not spread through the cell or along a core. A carrier that only a hybrid's own relaxation would trap is missed.", "search": "At the core the learned potential PET-MAD made 96 relaxations, from unlike hollows and other places and from random leaps. At each charge of the main search another learned potential relaxed 76 starts. In 112 more in all, the interstitial had changed places with a near atom. DFT relaxed 20 structures: the lowest of those, and at other charges its own lowest and some with a bond opened. The perfect crystal was searched likewise, with 5 in DFT.", "known_errors": "This kind of calculation missed its small check against measurements. In Si, r²SCAN binds neutral O 44% and neutral B 90% more strongly than measured, and neutral Au 53% more weakly, though measurements average over sites. A weaker check of sites, mostly against images of nitride alloys, passed with 9 of 10: in eight cases in GaN, AlN and diamond (four from one experiment) r²SCAN puts the solute on the observed side of the core, as its size alone would, and in GaN it picks the dislocation that gathers more Al, but not the one that gathers more Mg. Binding energies in other hosts, and the charge levels, are unchecked. In 15 repeats, a cell with 1.8 times the atoms changed r²SCAN's binding by 0.025 eV (3%) on average, and by up to 0.08 eV (20%) for a charged dopant in GaAs. In 5, a longer line changed it by 0.016 eV (1%) on average. In 29 random cases, two searches from different seeds, one twice as wide and neither with exchanges of atoms, gave main values within 0.05 eV in 25. For a vacancy and an interstitial in SiC they differed by 0.6 and 0.7 eV (19 and 66%). In 6 cases the energy at some charge differed by over 0.1 eV, so the other charges and the levels are less sure. On 67 bindings in 14 semiconductors, r²SCAN in VASP differed by 0.024 eV (2%) on average, and at most by 0.18 eV (43%), for Cu in InP. That leaves out five in which VASP ended in another spin state, and those in which it gave no value. In 58 tests of r²SCAN, PBEsol and RPBE on small cells, these settings gave forces within 0.5% of those at 600 eV with the default cores.", "doubts": ["A charged defect's binding here includes the electrostatic potential of a charged line, which depends on the distance to the other core, and in a real crystal on its screening."], "charge": {"at_the_core": 1, "in_the_perfect_crystal": 1}, "binding_energy_eV": {"r²SCAN": 0.53, "HSE06": 0.53, "dielectric-dependent r²SCAN hybrid": 0.54}, "agreement": "All find attraction. They span 0.01 eV, or 2% of their mean size.", "by_charge": {"+3": {"r²SCAN at the core": "5 P + 2 In at 2.54–3.07 Å, 0.0 μB, but not stable while the clean core is neutral, so the core itself may hold these carriers", "r²SCAN in the perfect crystal": "not calculated"}, "+2": {"r²SCAN at the core": "5 P + 3 In at 2.52–3.13 Å, 1.0 μB, but not stable while the clean core is neutral, so the core itself may hold these carriers", "r²SCAN in the perfect crystal": "not calculated"}, "+1": {"r²SCAN at the core": "5 P + 3 In at 2.53–3.10 Å, 0.0 μB", "r²SCAN in the perfect crystal": "4 P + 6 In at 2.54–3.05 Å, 0.0 μB", "binding_eV": {"r²SCAN": 0.53, "HSE06": 0.53}}, "0": {"r²SCAN at the core": "leaves electrons in a band", "r²SCAN in the perfect crystal": "leaves electrons in a band"}, "−1": {"r²SCAN at the core": "leaves electrons in a band", "r²SCAN in the perfect crystal": "leaves electrons in a band"}}, "charge_levels": {"about": "Transitions between the charges that count, in eV above the perfect crystal's valence edge, so with no shallow, hydrogen-like ones. HSE06 has only the charges that r²SCAN makes stable, or nearly so, in or near its gap, at the core or in the crystal. The core's are given only within the window in which the clean core stays neutral, as judged by the clean array's bands and by opening or forming a bond to trap two carriers, with like trials of one.", "r²SCAN": {"crystal's_gap": 1.03, "in_the_perfect_crystal": "none found", "window": [0.53, 0.89], "at_the_core": "none found", "binding_eV_with_the_Fermi_level_at_the_window's_ends": [0.53, 0.53]}, "HSE06": {"crystal's_gap": 1.36, "in_the_perfect_crystal": "none found", "window": [0.81, 1.2], "at_the_core": "none found", "binding_eV_with_the_Fermi_level_at_the_window's_ends": [0.53, 0.53]}}, "by_place": {"about": "r²SCAN's binding at each unlike place that it relaxed, with the charge +1 there and in the perfect crystal.", "columns": ["x from the core's middle (Å)", "y", "the clean site's volume (% over the crystal's)", "nearest atoms", "binding (eV)"], "rows": [[0.7, 1.6, -0.1, "5 P + 3 In at 2.53–3.10 Å", 0.53], [1.5, -0.7, -3.0, "4 P + 2 In at 2.38–2.87 Å", 0.32], [0.7, 1.4, -0.4, "4 P at 2.41–3.01 Å", 0.22], [0.6, 1.5, -0.4, "5 P + 3 In at 2.52–3.09 Å", 0.18], [4.0, 2.6, 2.4, "4 P + 4 In at 2.55–3.10 Å", 0.13], [1.6, -0.7, -3.0, "4 P + 2 In at 2.39–2.86 Å", -0.08]]}, "structures_in_r²SCAN": {"about": "Of the main states. Atoms are given in Å from the guest, with z along the line, and at the core y normal to {111}. The crystal's nearest neighbours are 2.56 Å apart. An interstitial's clean site is the six nearest atoms of the clean cell. A Löwdin charge depends on its basis, and suits only a comparison of the two places.", "clean_core": {"period_ang": 4.18, "in_8.35_ang_of_line": {"rings_of_3_4_5_or_7_atoms": {"5": 2, "7": 6}, "atoms_without_their_four_usual_neighbours": {"P bonded to 2 In and 1 P": 2, "P bonded to 3 In and 1 P": 2}}, "shortest_and_longest_bonds_ang": {"In–P": [2.49, 2.72], "P–P": [2.21, 2.21]}, "least_and_greatest_bond_angle_deg": [83, 136]}, "at_the_core": {"ang_from_the_core's_middle": 1.7, "side": "away from the extra half-plane (stretched)", "clean_site's_Voronoi_volume_percent_over_the_crystal's": -0.1, "electron's_potential_energy_at_the_clean_site_over_the_far_atoms'_eV": 0.07, "nearest_atoms": "5 P + 3 In at 2.53–3.10 Å", "host_atoms_that_moved_over_0.3_bonds": 0, "Lowdin_charge_e": 0.73, "moment_added_to_the_cell_muB": 0.0, "charge_correction_eV": 0.05, "atoms": ["Li 0.00 0.00 0.00", "P 0.29 -1.50 -2.02", "P -1.66 -1.61 1.08", "P 0.28 -1.49 2.19", "P -1.89 1.97 -1.00", "In 2.57 -0.67 1.33", "P 1.98 1.93 1.16", "In -2.74 -0.54 -1.09", "In 0.71 2.86 -0.98", "P -1.63 -1.60 -3.11", "In 2.45 -0.58 -2.95", "In -2.59 -0.47 3.16", "P 3.80 -1.43 -0.73", "P 2.02 2.00 -3.02", "P -1.92 2.03 3.16", "In 0.66 2.74 3.24", "In -3.14 2.92 1.06", "In 0.93 -3.96 -1.75"]}, "in_the_perfect_crystal": {"nearest_atoms": "4 P + 6 In at 2.54–3.05 Å", "host_atoms_that_moved_over_0.3_bonds": 0, "Lowdin_charge_e": 0.75, "moment_added_to_the_cell_muB": 0.0, "charge_correction_eV": 0.06, "atoms": ["Li 0.00 0.00 0.00", "P -1.20 0.84 2.07", "P -1.19 0.84 -2.08", "P 2.40 0.84 0.00", "P 0.00 -2.54 -0.01", "In 1.24 1.75 2.15", "In -2.48 1.75 0.00", "In -1.24 -1.76 2.14", "In 1.24 1.75 -2.15", "In -1.24 -1.76 -2.15", "In 2.49 -1.76 0.00"]}}, "run_times": ["r²SCAN relaxation of the host alone in the dipole's cell, with a search for lower electronic states, in our DFT code (576 atoms): 53 s on one H200.", "a search of a defect's sites and shapes, with the learned potential PET-MAD, 2 runs (576 atoms): 186 to 383 s each on 16 vCPUs (AMD EPYC).", "r²SCAN relaxation of the defect in the dipole's cell, with a search for lower electronic states, in our DFT code, 20 runs (577 atoms): 51 to 149 s each on one H100.", "relaxations with a learned potential, and not DFT, 12 runs (577 atoms): 6 to 38 s each on one shared H100.", "r²SCAN relaxation of the host after the guest has left, in the dipole's cell, with a search for lower electronic states, in our DFT code, 5 runs (576 atoms): 53 to 72 s each on one H100.", "HSE06 single point of the defect in the dipole's cell, with a search for lower electronic states, in our DFT code, 2 runs (577 atoms): 123 s each on one H100.", "HSE06 single point of the host alone in the dipole's cell, with a search for lower electronic states, in our DFT code (576 atoms): 116 s on one H100.", "r²SCAN relaxation of carriers that the clean core traps, in the dipole's cell, with a search for lower electronic states, in our DFT code (576 atoms): 379 s on one H200.", "HSE06 single point of carriers that the clean core traps, in the dipole's cell, with a search for lower electronic states, in our DFT code (576 atoms): 240 s on one H200.", "r²SCAN relaxation of carriers that the clean core traps, in the dipole's cell, with a search for lower electronic states, in our DFT code, 7 runs (576 atoms): 55 to 415 s each on one H100.", "HSE06 single point of carriers that the clean core traps, in the dipole's cell, with a search for lower electronic states, in our DFT code, 2 runs (576 atoms): 127 to 142 s each on one H100.", "dielectric-dependent r²SCAN hybrid single point of the defect in the dipole's cell, with a search for lower electronic states, in our DFT code (577 atoms): 162 s on one H100.", "dielectric-dependent r²SCAN hybrid single point of the host alone in the dipole's cell, with a search for lower electronic states, in our DFT code (576 atoms): 153 s on one H100.", "r²SCAN relaxation of the host alone in the perfect supercell, with a search for lower electronic states, in our DFT code (576 atoms): 46 s on one H100.", "r²SCAN relaxation of the defect in the perfect supercell, with a search for lower electronic states, in our DFT code, 5 runs (577 atoms): 48 to 64 s each on one H200.", "HSE06 single point of the defect in the perfect supercell, with a search for lower electronic states, in our DFT code (577 atoms): 107 s on one H200.", "HSE06 single point of the host alone in the perfect supercell, with a search for lower electronic states, in our DFT code (576 atoms): 111 s on one H200.", "dielectric-dependent r²SCAN hybrid single point of the defect in the perfect supercell, with a search for lower electronic states, in our DFT code (577 atoms): 148 s on one H200.", "dielectric-dependent r²SCAN hybrid single point of the host alone in the perfect supercell, with a search for lower electronic states, in our DFT code (576 atoms): 148 s on one H200."]}